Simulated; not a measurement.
{"formula": "SrCaGaGeN", "space_group": "P2_1/m", "property": "Seebeck coefficient against doping and temperature", "of": {"carriers": "electrons"}, "method": {"name": "Boltzmann equation at a constant relaxation time, on r²SCAN's bands with spin–orbit coupling", "program": "The DFT code and BoltzTraP2 26.3.1", "known_error": "In our tests on 18 doped crystals with gaps under 1 eV in r²SCAN, it missed 76 measured coefficients by 24 μV/K in the median, and nine in ten by under 100."}, "notes": ["BoltzTraP2 interpolated the bands from 562 k-points that symmetry leaves distinct, and misses further points near the edges by about 1 meV.", "The undoped values hang on the gap, and the coefficient above all on the assumption that electrons and holes have the same relaxation time.", "Each mass is that of one parabolic band with as many electrons and the same conductivity or Seebeck coefficient. Those are of the electrons alone, and count the undoped crystal's own among them.", "The values without an axis are for grains of all orientations side by side. In so low a symmetry the axes are the conductivity's principal ones, which are found anew at each doping and temperature.", "While one sign of carrier conducts, the coefficient depends on how the relaxation time changes with energy, and not on its length. The second set of values has scattering in proportion to the density of states, which in doped crystals missed measurements by more, nearly always falling short, and sometimes had the wrong sign.", "The highest power factor is sought among the dopings of 10¹⁷ to 10²¹ per cm³ that give the coefficient the carriers' own sign, and leave the Fermi level within 0.5 eV of the gap.", "Doping only moves the Fermi level in the static crystal's bands, which is crude at 10²¹ per cm³. Phonon drag and polarons are left out, and whether the crystal can be so doped or so heated isn't calculated."], "caution": "Some of these results are doubtful; see the notes after them.", "values": {"net_doping_per_cm3": [1e+18, 1e+19, 1e+20, 1e+21], "seebeck_coefficient_microvolt_per_K": {"300 K": [-155, -354, -171, -43], "600 K": [108, -6, -226, -82], "900 K": [102, 78, -136, -111]}, "seebeck_coefficient_with_scattering_by_density_of_states_microvolt_per_K": {"300 K": [253, -280, -141, -13], "600 K": [206, 189, -122, -37], "900 K": [163, 162, 73, -61]}, "seebeck_coefficient_by_axis_microvolt_per_K": {"best conducting": {"300 K": [-16, -350, -173, -49], "600 K": [178, 87, -221, -96], "900 K": [156, 139, -82, -128]}, "second": {"300 K": [-455, -354, -164, -32], "600 K": [-216, -287, -228, -58], "900 K": [-175, -199, -237, -80]}, "third": {"300 K": [-271, -373, -187, -45], "600 K": [-47, -149, -247, -75], "900 K": [-71, -89, -211, -96]}}, "conductivity_over_relaxation_time_1e18_per_ohm_m_s": {"300 K": [0.084, 0.44, 4.3, 35], "600 K": [1.5, 1.4, 4.1, 33], "900 K": [4.8, 4.6, 5.1, 30]}, "conductivity_over_relaxation_time_by_axis_1e18_per_ohm_m_s": {"best conducting": {"300 K": [0.16, 0.68, 6.7, 59], "600 K": [3.6, 2.9, 6.7, 57], "900 K": [12, 11, 9.8, 55]}, "second": {"300 K": [0.069, 0.52, 5.0, 35], "600 K": [0.63, 0.82, 4.3, 30], "900 K": [1.8, 1.9, 4.1, 26]}, "third": {"300 K": [0.019, 0.12, 1.2, 13], "600 K": [0.29, 0.31, 1.3, 11], "900 K": [0.86, 0.87, 1.4, 9.7]}}, "undoped_seebeck_coefficient_microvolt_per_K": {"300 K": 183, "600 K": 120, "900 K": 104}, "undoped_seebeck_coefficient_with_scattering_by_density_of_states_microvolt_per_K": {"300 K": 350, "600 K": 206, "900 K": 163}, "undoped_seebeck_coefficient_by_axis_microvolt_per_K": {"best conducting": {"300 K": 279, "600 K": 186, "900 K": 158}, "second": {"300 K": -283, "600 K": -204, "900 K": -172}, "third": {"300 K": 45, "600 K": -36, "900 K": -70}}, "undoped_conductivity_over_relaxation_time_1e18_per_ohm_m_s": {"300 K": 0.092, "600 K": 1.5, "900 K": 4.8}, "undoped_conductivity_over_relaxation_time_by_axis_1e18_per_ohm_m_s": {"best conducting": {"300 K": 0.22, "600 K": 3.7, "900 K": 12}, "second": {"300 K": 0.04, "600 K": 0.61, "900 K": 1.8}, "third": {"300 K": 0.018, "600 K": 0.29, "900 K": 0.86}}, "undoped_carriers_of_each_sign_per_cm3": {"300 K": 5.3e+17, "600 K": 9.7e+18, "900 K": 3.4e+19}, "fermi_level_above_the_conduction_band_bottom_eV": {"300 K": [-0.1, -0.05, 0.03, 0.21], "600 K": [-0.15, -0.12, -0.02, 0.19], "900 K": [-0.17, -0.16, -0.07, 0.17]}, "conductivity_mass_in_electron_masses": {"300 K": [0.65, 0.65, 0.66, 0.79], "600 K": [0.7, 0.7, 0.71, 0.85], "900 K": [0.78, 0.78, 0.79, 0.94]}, "seebeck_mass_in_electron_masses": {"300 K": [1.7, 1.7, 1.6, 1.4], "600 K": [1.5, 1.5, 1.5, 1.4], "900 K": [1.5, 1.5, 1.5, 1.4]}, "highest_power_factor_over_relaxation_time_1e10_W_per_m_K2_s": {"300 K": 13, "600 K": 28, "900 K": 40}, "doping_at_that_power_factor_per_cm3": {"300 K": 1e+20, "600 K": 3e+20, "900 K": 6e+20}, "seebeck_coefficient_at_that_power_factor_microvolt_per_K": {"300 K": -153, "600 K": -148, "900 K": -142}, "gap_of_these_bands_eV": 0.2}, "structure": {"cell": {"a": 6.769, "b": 3.995, "c": 8.494, "beta": 108.36}, "sites": [["Sr", "2e", 0.1914, 0.25, 0.3765], ["Ca", "2e", 0.1876, 0.25, 0.9669], ["Ga", "2e", 0.5345, 0.25, 0.7734], ["Ge", "2e", 0.6795, 0.25, 0.2882], ["N", "2e", 0.8276, 0.25, 0.8421]], "relaxed_in": "r²SCAN", "starting_structure": "a calculated one from the Open Quantum Materials Database"}, "ground_state": {"method": "r²SCAN", "program": "dft", "energy_above_hull_meV_per_atom": 0, "magnetic_order": "none"}, "notes_on_the_results": {"notes": ["The undoped crystal's own electrons and holes change the coefficient by 10 μV/K or more up to 10¹⁸ per cm³ at 300 K, up to 10²⁰ at 600 K and up to 10²⁰ at 900 K, and the second set's often at heavier doping and lower temperature too. Those values, of which some even have their sign reversed, hang on the gap, and on giving electrons and holes the same relaxation time. r²SCAN usually makes a gap too narrow. HSE06 gives these bands a gap of 0.49 eV.", "The bands have a gap of 0.20 eV, against a gap of 0.20 eV without spin–orbit coupling.", "Within 0.3 eV of their bottom, the conduction bands have minima at the zone-boundary point k = (0.5, 0.5, −0.5) (one valley, shared by 2 bands). Here k is in the reciprocal axes of the conventional cell. Valleys with a barrier of under 15 meV between them count as one.", "The remaining notes are on the crystal's structure and ground state.", "In r²SCAN, a gap as narrow as this crystal's is often half the real one, or less."]}, "run_times": {"this_property": ["r²SCAN+SOC single point with band energies, 4 runs (10 atoms, 96 k-points): from 17 s (bands at 56 k-points) to 50 s (bands at 190 k-points) on 16 vCPUs (AMD EPYC), summing to 2.4 min.", "BoltzTraP2, band interpolation and Boltzmann transport (10 atoms, 6 bands, 562 irreducible k-points): 19 s on 4 vCPUs (AMD EPYC).", "BoltzTraP2, band interpolation and search for valleys (10 atoms, 6 bands, 562 irreducible k-points): 17 s on 4 vCPUs (AMD EPYC).", "Together these used 41 vCPU-minutes."]}}